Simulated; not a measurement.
{"formula": "Zr3VCo8", "space_group": "R3m", "property": "magnetic ground state among collinear orders", "method": {"name": "r²SCAN", "program": "dft", "known_error": "On metals of V to Ni other than oxides and halides in our tests, it told rightly whether a magnet has a net moment or is an antiferromagnet in 82 of 96, made strong magnets' net moments 14% too large on average, and gave moments to 13 of 22 that have no magnetic order. Its competing phases and elements may have used any of our builds. Put on one zero, their energies agreed within 0.13 meV per atom in nine of ten, but about one magnetic run in fifty ended in another state."}, "notes": ["The moments are spins alone, and a site's is that within a sphere whose radius is about 0.4 of its atom's shortest bond.", "A label such as Zr1 counts that element's sites, in the structure's order.", "Moments that are too large can reverse the polarisation's sign, as they do in iron.", "r²SCAN puts the magnetic metals Cr, Fe and Co too low in energy beside many of their compounds, so one that has been made can seem unstable, most of all where that element is among its competing phases.", "In our tests r²SCAN made most magnetic metals' net moments too large, a few by over half. A weak moment can be several times too large, and even a large one may not be real."], "caution": "Some of these results are doubtful; see the notes after them.", "values": {"magnetic_order": "ferromagnetic", "kind_of_order_is_decided_in_this_method": true, "net_moment_μB_per_formula_unit": 10.77, "magnetisation_T": 0.78, "site_moments_μB": {"Zr1": -0.18, "Zr2": -0.41, "Zr3": -0.27, "V": 1.76, "Co1": 1.54, "Co2": 1.31, "Co3": 1.43, "Co4": 1.37}, "spin_polarisation_at_fermi_level_percent": -11, "list_of_orders": [{"order": "parallel spins", "energy_meV_per_magnetic_atom": 0}, {"order": "Co opposed to V (spins opposed in none of the Co1–Co4 pairs at 2.41 Å, none of the Co2–Co4 pairs at 2.43 Å, none of the Co2–Co3 pairs at 2.44 Å and all of the Co3–V pairs at 2.81 Å) (2.2 μB on V)", "energy_meV_per_magnetic_atom": 19.0}, {"order": "spins opposed in none of the Co1–Co4 pairs at 2.41 Å, none of the Co2–Co4 pairs at 2.43 Å, all of the Co2–Co3 pairs at 2.44 Å and none of the Co3–V pairs at 2.81 Å", "energy_meV_per_magnetic_atom": 25}]}, "structure": {"cell": {"a": 4.848, "c": 23.82}, "sites": [["Zr", "3a", 0, 0, 0], ["Zr", "3a", 0, 0, 0.1283], ["Zr", "3a", 0, 0, 0.5111], ["V", "3a", 0, 0, 0.6312], ["Co", "3a", 0, 0, 0.3169], ["Co", "3a", 0, 0, 0.8175], ["Co", "9b", 0.1674, 0.8326, 0.4003], ["Co", "9b", 0.1673, 0.8327, 0.9008]], "relaxed_in": "r²SCAN", "starting_structure": "a calculated one from the Alexandria database"}, "ground_state": {"method": "r²SCAN", "program": "dft", "energy_above_hull_meV_per_atom": 59}, "notes_on_the_results": {"notes": ["By their coarse meshes of k-points, the list's energies can be several meV off.", "The polarisation is averaged over about 0.1 eV, and is negative since it favours the minority spin.", "The opposed moments on Zr are too small to count in the order's name, and over 0.5 μB they would make it ferrimagnetic.", "This is the lowest state found from 35 collinear starts. The list's distances and energies, per V or Co atom, are from rougher runs with fewer k-points, on the structure relaxed from parallel spins. With the two compared states relaxed and with the full k-points, the best other state lies 15.9 meV per V or Co atom higher. The list leaves out further states, from +27 up."]}}